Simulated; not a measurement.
{"formula": "LaCuW2O8", "space_group": "P-1", "property": "lattice thermal conductivity", "of": {"temperature_K": 300}, "method": {"name": "harmonic phonons by finite displacements in r²SCAN", "program": "Our DFT code for the forces and phonopy 4.13 for the interpolation, with our own scripts for the force constants and sums", "known_error": "In our tests of r²SCAN, 11 of 136 crystals with a measured structure had an imaginary mode, and in 7 crystals whose lowest mode was at 20i to 73i cm⁻¹, VASP's lay within 9 cm⁻¹ of it."}, "notes": ["Wavevectors q are in the reciprocal axes of the conventional cell.", "The values leave out spin–orbit coupling.", "The remaining notes are on the crystal's structure and ground state.", "A crystal with this formula and space group has been made, but this one began from another, predicted structure, and needn't have the same arrangement of atoms.", "r²SCAN binds monovalent Cu in oxides too weakly against divalent Cu and the metal, by about 0.1 eV for each Cu atom in our test against measurement. So it makes Cu₂O unstable against CuO and Cu, though the real one is stable.", "r²SCAN puts Cu's and Ag's filled d levels too high, so such a compound's gap is typically 0.8 to 1.5 eV too narrow, and can close."], "structure": {"cell": {"a": 4.969, "b": 6.058, "c": 6.368, "alpha": 109.22, "beta": 92.69, "gamma": 110}, "sites": [["La", "1a", 0, 0, 0], ["Cu", "1f", 0.5, 0, 0.5], ["W", "2i", 0.2441, 0.477, 0.6627], ["O", "2i", 0.022, 0.6854, 0.6568], ["O", "2i", 0.0174, 0.2599, 0.7705], ["O", "2i", 0.4694, 0.299, 0.5217], ["O", "2i", 0.4863, 0.7207, 0.9109]], "relaxed_in": "r²SCAN", "starting_structure": "a calculated one from the Alexandria database"}, "values": {"conductivity_W_per_m_K": null}, "ground_state": {"method": "r²SCAN", "program": "our DFT code", "energy_above_hull_meV_per_atom": 26, "magnetic_order": "none"}, "notes_on_the_results": {"notes": ["No conductivity was calculated, since the Boltzmann equation needs every phonon to be real.", "There are imaginary modes at 5 of the 8 wavevectors that were calculated. The lowest calculated mode is 52i cm⁻¹ at q = (1/2, 0, 1/2). It has 58% of its kinetic energy on La, 24% on O and 15% on W. So the crystal would distort at 0 K, unless zero-point motion prevents it. Heat can make such a structure stable, which harmonic phonons can't show.", "The remaining notes are on the crystal's structure and ground state.", "Another structure of this formula, a measured one (COD 2002489) in space group P-1 too but with its atoms arranged differently, lies 13 meV per atom below the crystal."]}, "run_times": {"this_property": ["Our DFT code, r²SCAN single point, 178 runs: from 7 s (12 atoms, 192 k-points) to 59 s (24 atoms, 96 k-points) on 16 vCPUs, summing to 81 min.", "Our DFT code, r²SCAN DFPT permittivity and Born charges with their ground state (12 atoms, 120 k-points, further k-points of its own for the field's response): 19 s on 16 vCPUs (AMD EPYC).", "phonopy, phonon spectrum and thermal properties from given force constants (12 atoms): 15 s on 4 vCPUs (Intel Xeon).", "phonopy, phonon density of states from given force constants (12 atoms): 3 s on 4 vCPUs (AMD EPYC).", "Together these used 22 vCPU-hours."]}}